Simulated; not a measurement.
{"formula": "VSbSe", "space_group": "C2/m", "property": "Bader charges", "method": {"name": "r²SCAN+rVV10, with Bader's analysis of the density", "program": "our DFT code", "known_error": "In our tests on over 100 crystals, our DFT code's and VASP's mean charges of an element differed by 0.01 e in the median, and by about 0.3 e at most, in perchlorates, where our DFT code's match a calculation with all the electrons."}, "notes": ["A Bader charge is not an oxidation state: in a salt it's usually smaller, and in an alloy it also counts how the atoms share the space.", "Our own script averages the atoms' charges, and gives any maximum of the density on a bond between two like atoms of a non-metal or metalloid to those atoms.", "Electrons between the atoms, as in an electride, count as an atom's unless the density has a maximum there.", "The values leave out spin–orbit coupling.", "The remaining notes are on the crystal's structure and ground state.", "r²SCAN+rVV10 can give a metal moments that are too large, or that the real one lacks, and can choose the wrong order."], "structure": {"cell": {"a": 14.405, "b": 3.371, "c": 6.92, "beta": 122.98}, "sites": [["V", "4i", 0.2396, 0, 0.3075], ["Sb", "4i", 0.1507, 0, 0.8289], ["Se", "4i", 0.3886, 0, 0.7124]], "relaxed_in": "r²SCAN+rVV10", "starting_structure": "a calculated one from the Alexandria database"}, "values": {"mean_charges_e": {"V": 1.16, "Sb": -0.32, "Se": -0.84}, "mean_basin_volumes_Å3": {"V": 11.0, "Sb": 31.5, "Se": 28.0}}, "ground_state": {"method": "r²SCAN+rVV10", "program": "our DFT code", "energy_above_hull_meV_per_atom": 211, "magnetic_order": "antiferromagnetic"}, "run_times": {"this_property": ["Our DFT code, r²SCAN+rVV10 single point with Bader charges (12 atoms, 400 k-points, spin-polarised): 94 s on 16 vCPUs (Intel Xeon)."]}}